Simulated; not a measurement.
{"formula": "MnCo4Al3", "space_group": "Pmmm", "property": "Bader charges", "method": {"name": "r²SCAN, with Bader's analysis of the density", "program": "our DFT code", "known_error": "In our tests on over 100 crystals, our DFT code's and VASP's mean charges of an element differed by 0.01 e in the median, and by about 0.3 e at most, in perchlorates, where our DFT code's match a calculation with all the electrons."}, "notes": ["Sites are numbered by element in the order of the structure's list, and are given only where an element's atoms differ by 0.05 e or more.", "A Bader charge is not an oxidation state: in a salt it's usually smaller, and in an alloy it also counts how the atoms share the space.", "Our own script averages the atoms' charges, and gives any maximum of the density on a bond between two like atoms of a non-metal or metalloid to those atoms.", "Electrons between the atoms, as in an electride, count as an atom's unless the density has a maximum there.", "The remaining notes are on the crystal's structure and ground state.", "r²SCAN puts the magnetic metals Cr, Fe and Co too low in energy beside many of their compounds, so one that has been made can seem unstable, most of all where that element is among its competing phases.", "r²SCAN can give a metal moments that are too large, or that the real one lacks, and can choose the wrong order."], "values": {"mean_charges_e": {"Mn": 0.47, "Co": -1.58, "Al": 1.96}, "charges_of_unlike_sites_e": {"Co1": -1.24, "Co2": -1.88, "Co3": -1.61}, "mean_basin_volumes_Å3": {"Mn": 10.6, "Co": 16.4, "Al": 5.3}}, "structure": {"cell": {"a": 2.896, "b": 3.985, "c": 7.972}, "sites": [["Mn", "1a", 0, 0, 0], ["Co", "1f", 0.5, 0.5, 0], ["Co", "1h", 0.5, 0.5, 0.5], ["Co", "2s", 0.5, 0, 0.2528], ["Al", "1c", 0, 0, 0.5], ["Al", "2r", 0, 0.5, 0.2466]], "relaxed_in": "r²SCAN", "starting_structure": "a calculated one from the Alexandria database"}, "ground_state": {"method": "r²SCAN", "program": "our DFT code", "energy_above_hull_meV_per_atom": 20, "magnetic_order": "ferrimagnetic"}, "run_times": {"this_property": ["Our DFT code, r²SCAN single point with Bader charges (8 atoms, 980 k-points, spin-polarised): 37 s on 16 vCPUs (AMD EPYC)."]}}